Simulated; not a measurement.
{"material": "amorphous Ge₃₄Te₃₅Se₃₁", "nominal_atomic_percent": {"Ge": 34.0, "Se": 31.0, "Te": 35.0}, "how_its_cells_were_made": "A learned potential (a NEP) cooled 6 melts of about 100 atoms (starting temperature 1200 K) at 0.7 K/ps, under 0.3 GPa, and another, PET-MAD, annealed them. VASP, in r²SCAN+rVV10 without spin, then relaxed each glass's atoms and volume at 0 K. The melts were cooled under a load, which was chosen to bring six trial glasses near their measured densities. So fast a quench leaves more disorder than a real glass has, and the composition may really crystallise or unmix.", "cell": "Number 4 of 6. One cell's values scatter about the glass's.", "atoms_in_the_cell": {"Ge": 34, "Se": 31, "Te": 35}, "structure": {"method": "A learned potential's quench, last relaxed in r²SCAN+rVV10 by our DFT code.", "cubic_cell_side_angstrom": 14.781, "positions_angstrom": {"Ge": [[6.75, 10.02, 4.18], [10.97, 4.8, 9.54], [12.24, 12.38, 12.67], [6.76, 1.14, 11.58], [1.75, 2.6, 0.45], [9.15, 1.33, 5.6], [3.59, 11.16, 12.13], [5.9, 5.73, 0.24], [13.39, 0.06, 3.76], [3.06, 8.85, 9.73], [1.04, 0.1, 3.0], [3.13, 1.75, 7.91], [12.92, 11.4, 1.63], [5.25, 13.61, 14.19], [3.03, 12.84, 9.18], [3.74, 8.04, 4.64], [10.6, 8.59, 8.68], [13.83, 7.36, 9.79], [12.11, 4.87, 3.05], [1.73, 8.29, 7.7], [2.54, 5.46, 9.42], [12.97, 3.39, 11.92], [8.7, 5.25, 8.48], [13.85, 14.77, 0.11], [8.99, 12.74, 11.05], [5.57, 2.65, 14.48], [12.25, 2.14, 4.44], [13.38, 7.99, 2.28], [2.26, 6.73, 1.02], [6.76, 2.97, 7.37], [7.88, 13.12, 4.24], [0.82, 13.87, 6.36], [9.24, 12.02, 7.51], [10.74, 9.59, 11.01]], "Se": [[5.42, 3.88, 1.73], [7.79, 0.85, 7.72], [2.2, 9.52, 5.76], [4.35, 7.53, 0.05], [9.98, 13.78, 5.02], [0.59, 5.88, 10.79], [2.38, 13.68, 4.57], [4.6, 9.73, 3.19], [12.75, 8.01, 11.77], [13.04, 14.65, 12.68], [13.82, 3.9, 4.38], [6.8, 13.55, 10.99], [1.06, 12.2, 7.99], [1.08, 13.74, 0.86], [4.31, 14.46, 7.98], [1.79, 9.53, 11.57], [12.57, 3.08, 9.47], [14.33, 9.07, 8.25], [11.32, 1.96, 6.59], [12.1, 6.52, 8.24], [8.2, 11.28, 2.75], [6.77, 4.22, 9.41], [6.18, 4.43, 13.01], [1.91, 5.95, 7.18], [13.09, 5.9, 1.14], [4.31, 6.88, 10.18], [14.11, 2.3, 0.45], [13.42, 7.59, 4.64], [8.39, 7.55, 8.89], [9.88, 12.22, 13.24], [8.57, 10.81, 9.67]], "Te": [[14.64, 11.12, 3.47], [4.49, 3.05, 6.12], [7.58, 7.64, 4.75], [9.19, 1.81, 10.39], [2.16, 4.77, 14.02], [3.45, 1.23, 13.7], [10.56, 2.85, 2.55], [2.82, 5.88, 3.54], [10.39, 2.76, 12.78], [3.25, 3.06, 10.17], [7.42, 0.79, 14.25], [6.25, 9.74, 12.26], [2.45, 2.27, 2.91], [10.73, 10.01, 6.51], [11.22, 9.47, 1.91], [13.14, 13.28, 5.8], [13.92, 10.95, 14.01], [12.52, 11.56, 10.23], [8.15, 7.03, 0.64], [8.45, 4.43, 5.99], [6.62, 0.38, 3.3], [5.5, 7.45, 6.5], [11.88, 13.94, 1.74], [6.16, 10.87, 0.01], [6.62, 11.77, 6.16], [0.9, 9.11, 1.68], [4.8, 13.46, 2.08], [10.81, 14.2, 9.86], [3.38, 11.13, 0.07], [11.05, 6.71, 4.56], [0.64, 1.51, 7.29], [8.16, 7.63, 12.76], [2.25, 13.45, 11.53], [11.2, 5.57, 12.11], [4.71, 10.78, 9.09]]}}, "density": {"method": "The volume that VASP's r²SCAN+rVV10 gave after the learned potential's quench.", "known_error": "It was about 4% under the measured density in 32 chalcogenide glasses and films.", "g_per_cm3": 4.83}, "thermal_conductivity": {"method": "Calculated by the harmonic theory of Allen and Feldman, in r²SCAN+rVV10 without spin, by our plane-wave PAW DFT code. That relaxed the cell's atoms again at its volume, to 0.003 eV/Å, and found its force constants by perturbation theory, at 300 eV and Γ. They were interpolated to 4×4×4 wavevectors, with the long-ranged forces of the Born charges. A mode's diffusivity sums its couplings to the others by the heat flux, and we gave that sum's delta function a Gaussian's standard deviation of 0.34 meV, which is four spacings of the lower half of the modes. The modes have Bose–Einstein statistics, and the structure is frozen at every temperature. Anharmonicity, the long free paths of sound waves, any electrons' heat and a film's interfaces are left out.", "known_error": "It usually reads low, and it failed its check on changes. For about 35 chalcogenide glasses and films at room temperature, it gave a median of about 0.75 of the measured value, and 0.6 to 1.15 for eight in ten. Most bulk selenides read about 0.7, as did Ge₂Sb₂Te₅, the best-measured film, while one laboratory's films and two Te-rich glasses mostly read high. It followed the changes among bulk Ge–Ga–Se glasses, but among like tellurides it did worse than assuming none. Other temperatures are unchecked, and many such glasses soften or crystallise below 600 K.", "at_300_k_w_per_m_k": 0.129, "along_x_y_and_z_at_300_k_w_per_m_k": [0.109, 0.17, 0.107], "by_temperature_w_per_m_k": {"100 K": 0.118, "150 K": 0.124, "200 K": 0.127, "250 K": 0.128, "300 K": 0.129, "400 K": 0.129, "500 K": 0.13, "600 K": 0.13}}, "dielectric_response": {"method": "Perturbation theory in r²SCAN+rVV10 by our DFT code, on one shifted k-point, with the ions' part from the harmonic modes at Γ. One soft mode can dominate that part in a cell.", "known_error": "These weren't checked against measurements, and defect levels in a quenched cell's gap can inflate them. In 99 chalcogenide cells the electronic constant was a median 6% above that of a method in VASP, and the static one 9%. In this cell, the program warned that the k-points may be too few for this response.", "electronic_dielectric_constant": 10.4, "static_dielectric_constant": 15.9, "mean_born_charges_e": {"Ge": 2.19, "Se": -1.61, "Te": -0.7}}, "run_times": ["r²SCAN+rVV10 relaxation, perturbation theory with a field and Allen–Feldman sums in our DFT code (100 atoms): 1,396 s on 16 vCPUs (AMD EPYC)."]}